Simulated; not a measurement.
{"formula": "LaY2Pd", "space_group": "Cmcm", "property": "magnetic ground state among collinear orders", "method": {"name": "r²SCAN", "program": "dft", "known_error": "On metals with no moment on V to Ni or in an f shell in our tests, it told rightly whether a magnet has a net moment or is an antiferromagnet in 4 of 7, gave moments to 7 of 18 that have no magnetic order, and made weak magnets' moments several times too large. Its competing phases and elements may have used any of our builds. Put on one zero, their energies agreed within 0.13 meV per atom in nine of ten, but about one magnetic run in fifty ended in another state."}, "notes": ["The moments are spins alone, and a site's is that within a sphere whose radius is about 0.4 of its atom's shortest bond.", "The polarisation is averaged over about 0.1 eV.", "r²SCAN can give a metal moments that are too large, or that the real one lacks, and can choose the wrong order."], "caution": "Some of these results are doubtful; see the notes after them.", "values": {"magnetic_order": "ferromagnetic", "kind_of_order_is_decided_in_this_method": false, "net_moment_μB_per_formula_unit": 1.19, "magnetisation_T": 0.12, "site_moments_μB": {"La": 0.15, "Y": 0.14, "Pd": 0.04}, "spin_polarisation_at_fermi_level_percent": 31, "list_of_orders": [{"order": "parallel spins", "energy_meV_per_magnetic_atom": 0}, {"order": "no moments", "energy_meV_per_magnetic_atom": 33}]}, "structure": {"cell": {"a": 3.8, "b": 12.723, "c": 9.863}, "sites": [["La", "4c", 0, 0.0735, 0.25], ["Y", "8f", 0, 0.3577, 0.0664], ["Pd", "4c", 0, 0.7614, 0.25]], "relaxed_in": "r²SCAN", "starting_structure": "a calculated one from the Alexandria database"}, "ground_state": {"method": "r²SCAN", "program": "dft", "energy_above_hull_meV_per_atom": 34}, "notes_on_the_results": {"notes": ["A rougher run with slight opposed spins ended close enough in energy to parallel spins that those may not be the lowest, so the kind of order isn't decided.", "By their coarse meshes of k-points, the list's energies can be several meV off.", "Another structure of this formula, one from Alexandria in space group Pnma, lies 22 meV per atom below the crystal.", "This is the lowest state found from nine collinear starts. The list's distances and energies, per La or Y atom, are from rougher runs with fewer k-points, on the structure relaxed from parallel spins. With the two compared states relaxed and with the full k-points, the best other state lies 26 meV per La or Y atom higher. One rougher run, whose opposed spins are slight within the atomic spheres, ended 12.4 meV per La or Y atom above parallel spins, and isn't counted among the other states. So parallel spins may lead by less or not at all."]}}